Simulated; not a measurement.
{"formula": "Sc2SbN", "space_group": "P4/nmm", "property": "band gap", "method": {"name": "HSE06, without phonons or spin–orbit coupling, but for the values that name the coupling", "program": "dft", "known_error": "In our tests HSE06 closed several narrow gaps, of up to 0.3 eV, and an optical one of 0.75 eV. A zero can also be false where the real crystal has a lower symmetry."}, "notes": ["The calculation keeps the crystal's symmetry, so it could miss a gap that needs orbitals or charges to order, or atoms to pair."], "caution": "The crystal's structure or ground state is in some doubt; see the notes after the results.", "values": {"band_gap_eV": 0.0, "band_gap_with_spin_orbit_eV": 0.0}, "structure": {"origin_choice": 2, "cell": {"a": 4.206, "c": 8.46}, "sites": [["Sc", "2a", 0.75, 0.25, 0], ["Sc", "2c", 0.25, 0.25, 0.3156], ["Sb", "2c", 0.25, 0.25, 0.6787], ["N", "2c", 0.25, 0.25, 0.0718]], "relaxed_in": "r²SCAN", "starting_structure": "a calculated one from the Alexandria database"}, "ground_state": {"method": "r²SCAN", "program": "dft", "energy_above_hull_meV_per_atom": 86, "band_gap_eV": 0.0, "band_gap_with_spin_orbit_eV": 0.0, "magnetic_order": "none"}, "notes_on_the_results": {"notes": ["The valence and conduction bands overlap, by at least 0.32 eV.", "When HSE06 is made self-consistent with spin–orbit coupling, any gap is still under 0.05 eV.", "The remaining notes are on the crystal's structure and ground state.", "The ground state's bands, in r²SCAN, touch or overlap only slightly, and that functional can close a real gap."]}, "run_times": {"this_property": ["HSE06 single point with band energies (8 atoms, 128 k-points, bands at 7 k-points): 15 s on 16 vCPUs (AMD EPYC).", "HSE06+SOC single point with band energies (8 atoms, 128 k-points, bands at 3 k-points): 2.7 min on 16 vCPUs (AMD EPYC).", "Together these used 48 vCPU-minutes."]}}